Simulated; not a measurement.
{"formula": "Cr5Si3", "space_group": "I4/mcm", "property": "phonon spectrum", "method": {"name": "harmonic phonons by finite displacements in r²SCAN", "program": "The DFT code for the forces and phonopy 4.13 for the interpolation, with our own scripts for the force constants and sums", "known_error": "In our tests on crystals that r²SCAN makes magnetic metals, the highest optical frequency at Γ, without any longitudinal shift, was typically 4% from the measured one and at worst 19% (12 crystals), but it gave a stable ferromagnet (hcp Co) a large imaginary mode in two programs."}, "notes": ["Those differ slightly, which adds to the error of any difference between the runs, and can by itself fail a check.", "The force constants are from frozen waves at 12 distinct wavevectors, on a superlattice that is at least 18 Å across.", "The k-mesh stands for a supercell 36 Å across, and not the 48 or more that we aim at in a metal, to keep within our limits on one calculation's memory and time.", "Its magnetic state has less symmetry than its space group, as has any distortion that comes with it, which can split modes, and where it makes two kinds of one named point, the softer is listed.", "The electrons are smeared by 0.15 eV, which weakens any anomaly that comes from the Fermi surface.", "The sums over the modes are given whether or not the crystal survives to each temperature, and leave out anharmonicity, thermal expansion, the electrons' part and the spins' part.", "The k-points can move a metal's low modes far: in our tests a denser mesh raised one by half in one metal, and made a large imaginary one real in another.", "An instability that the Fermi surface causes between the calculated wavevectors could be missed, as could a weak one to a uniform strain.", "The Debye temperature is that of a Debye spectrum with the same mean frequency, and can lie far from the usual one, which rests on the sound waves.", "The dispersion's lines are in the reciprocal axes of the conventional cell, and run from Γ up to the wave that doubles the primitive cell. A point with * is interpolated, which is least sure for the lowest branches, and can make a real mode imaginary. The moments make some equivalent directions unlike. Each line is only one of those, and its indices don't say which.", "Wavevectors q are in the reciprocal axes of the conventional cell. After ≡ comes the shortest equivalent one.", "The remaining notes are on the crystal's structure and ground state.", "A real form can lie above another if it is made at high pressure or temperature. DFT can also misrank two forms, as r²SCAN puts rutile above anatase, and hcp Co above bcc.", "r²SCAN puts the magnetic metals Cr, Fe and Co too low in energy beside many of their compounds, so one that has been made can seem unstable, most of all where that element is among its competing phases.", "r²SCAN can give a metal moments that are too large, or that the real one lacks, and can choose the wrong order."], "caution": "The crystal's structure or ground state is in some doubt; see the notes after the results.", "structure": {"cell": {"a": 9.172, "c": 4.637}, "sites": [["Cr", "4b", 0, 0.5, 0.25], ["Cr", "16k", 0.078, 0.2262, 0], ["Si", "4a", 0, 0, 0.25], ["Si", "8h", 0.1647, 0.6647, 0]], "relaxed_in": "r²SCAN", "starting_structure": "a measured one from the Crystallography Open Database"}, "values": {"has_imaginary_modes": false, "highest_frequency_cm-1": 563, "optical_frequencies_at_gamma_cm-1": [126, 144, 167, 170, 174, 174, 184, 187, 190, 195, 213, 215, 217, 218, 224, 227, 229, 238, 251, 253, 256, 259, 261, 263, 267, 275, 278, 279, 285, 294, 307, 334, 361, 363, 375, 386, 388, 398, 403, 406, 414, 438, 441, 442, 563], "frequencies_at_zone_boundary_cm-1": {"q = (1/2, 1/2, 0)": [103, 111, 111, 113, 127, 171, 171, 171, 174, 176, 177, 191, 194, 200, 202, 210, 210, 217, 219, 226, 237, 237, 243, 250, 250, 257, 260, 268, 270, 274, 278, 283, 291, 314, 338, 359, 360, 380, 394, 394, 400, 400, 403, 420, 431, 436, 446, 562], "q = (0, 0, 1) ≡ (1, 0, 0)": [126, 127, 141, 141, 142, 142, 146, 150, 175, 180, 182, 187, 200, 201, 202, 212, 216, 220, 221, 225, 235, 238, 240, 241, 245, 249, 253, 257, 268, 276, 292, 296, 301, 310, 333, 358, 358, 381, 381, 395, 398, 406, 407, 416, 440, 448, 448, 563], "q = (1/2, 0, 1/2)": [150, 150, 163, 163, 176, 176, 182, 182, 190, 190, 202, 202, 211, 211, 215, 215, 220, 220, 227, 227, 230, 230, 251, 251, 257, 257, 270, 270, 281, 281, 309, 309, 320, 320, 375, 375, 384, 384, 394, 394, 407, 407, 432, 432, 446, 446, 449, 449]}, "dispersion_cm-1": {"(ζ, 0, 0)": {"ζ = 0": [0, 0, 0, 126, 144, 167, 170, 174, 175, 184, 187, 190, 195, 213, 215, 217, 218, 224, 227, 229, 238, 251, 253, 256, 259, 261, 263, 267, 275, 278, 279, 285, 294, 307, 334, 361, 363, 375, 386, 388, 397, 403, 406, 414, 438, 441, 442, 563], "ζ = 1/2": [77, 79, 127, 133, 147, 149, 153, 170, 175, 186, 187, 188, 189, 190, 207, 207, 215, 221, 224, 234, 235, 241, 246, 248, 253, 255, 262, 266, 272, 276, 282, 289, 293, 313, 334, 359, 360, 378, 386, 390, 398, 403, 405, 424, 430, 442, 444, 563], "ζ = 1": [126, 127, 141, 141, 142, 142, 146, 150, 175, 180, 182, 187, 200, 201, 202, 212, 216, 220, 221, 225, 235, 238, 240, 241, 245, 249, 253, 257, 268, 276, 292, 296, 301, 310, 333, 358, 358, 381, 381, 395, 398, 406, 407, 416, 440, 448, 448, 563]}, "(ζ, ζ, 0)": {"ζ = 0": [0, 0, 0, 126, 144, 167, 170, 174, 175, 184, 187, 190, 195, 213, 215, 217, 218, 224, 227, 229, 238, 251, 253, 256, 259, 261, 263, 267, 275, 278, 279, 285, 294, 307, 334, 361, 363, 375, 386, 388, 397, 403, 406, 414, 438, 441, 442, 563], "ζ = 1/4*": [56, 59, 91, 128, 139, 152, 166, 176, 177, 179, 191, 192, 200, 201, 207, 208, 213, 219, 230, 237, 241, 244, 244, 250, 253, 258, 260, 269, 272, 278, 278, 284, 292, 311, 336, 360, 361, 381, 385, 391, 397, 403, 404, 422, 432, 439, 445, 563], "ζ = 1/2": [103, 111, 111, 113, 127, 171, 171, 171, 174, 176, 177, 191, 194, 200, 202, 210, 210, 217, 219, 226, 237, 237, 243, 250, 250, 257, 260, 268, 270, 274, 278, 283, 291, 314, 338, 359, 360, 380, 394, 394, 400, 400, 403, 420, 431, 436, 446, 562]}, "(0, 0, ζ)": {"ζ = 0": [0, 0, 0, 126, 144, 167, 170, 174, 175, 184, 187, 190, 195, 213, 215, 217, 218, 224, 227, 229, 238, 251, 253, 256, 259, 261, 263, 267, 275, 278, 279, 285, 294, 307, 334, 361, 363, 375, 386, 388, 397, 403, 406, 414, 438, 441, 442, 563], "ζ = 1/2": [136, 142, 159, 168, 171, 176, 183, 185, 193, 199, 200, 203, 203, 207, 216, 217, 220, 225, 226, 232, 237, 240, 246, 248, 252, 256, 271, 274, 275, 291, 309, 312, 314, 317, 374, 378, 383, 384, 385, 394, 402, 415, 416, 443, 446, 448, 450, 450], "ζ = 1": [126, 127, 141, 141, 142, 142, 146, 150, 175, 180, 182, 187, 200, 201, 202, 212, 216, 220, 221, 225, 235, 238, 240, 241, 245, 249, 253, 257, 268, 276, 292, 296, 301, 310, 333, 358, 358, 381, 381, 395, 398, 406, 407, 416, 440, 448, 448, 563]}}, "density_of_states": {"bin_width_cm-1": 40, "percent_of_modes": [0, 1, 2, 6, 16, 20, 16, 8, 4, 12, 8, 5, 0, 1, 0]}, "mean_frequency_cm-1": 276, "mean_frequency_by_element_cm-1": {"Cr": 236, "Si": 343}, "debye_temperature_of_the_mean_frequency_K": 529, "widest_gap_cm-1": 0, "zero_point_energy_meV_per_atom": 51.3, "vibrational_free_energy_meV_per_atom": {"50 K": 51, "100 K": 50, "200 K": 41, "298 K": 23, "600 K": -71, "1000 K": -255}, "vibrational_entropy_J_per_K_mol_atoms": {"50 K": 0.5, "100 K": 4.0, "200 K": 13.5, "298 K": 21.4, "600 K": 37.4, "1000 K": 49.9}, "isochoric_heat_capacity_J_per_K_mol_atoms": {"50 K": 1.9, "100 K": 9.0, "200 K": 18.0, "298 K": 21.3, "600 K": 24.0, "1000 K": 24.6}, "isochoric_specific_heat_at_298_K_J_per_g_K": 0.496, "mean_on_site_force_constant_N_per_m": {"Cr": 186, "Si": 212}, "rms_displacement_along_one_axis_at_298_K_Å": {"Cr": 0.061, "Si": 0.063}, "rms_displacement_along_one_axis_at_0_K_Å": {"Cr": 0.039, "Si": 0.045}, "rms_displacement_by_axis_at_298_K_Å": {"Cr": {"c": 0.064, "perpendicular to c": 0.059}, "Si": {"c": 0.068, "perpendicular to c": 0.061}}}, "measured": ["Measured on Cr5Si3 (I4/mcm): Debye temperature 502 K (film, from parallel-resistor fit to resistivity curve, Bloch-Grüneisen resistivity fit).", "Measured on Cr5Si3 (I4/mcm): Debye temperature 502 K (film, Bloch-Grüneisen fit with parallel resistor, resistivity fit).", "Measured: heat capacity 184.4 J/(mol K) (298 K).", "Measured: heat capacity 184.5 J/(mol K) (298.15 K).", "Measured: heat capacity 44.108 cal/(mol K) (298 K).", "Measured: standard entropy 157.5 J/(mol K) (298.15 K).", "Measured: standard entropy 43.42 cal/(mol K) (298 K).", "Measured: standard entropy 40.4 cal/(mol K) (298 K)."], "ground_state": {"method": "r²SCAN", "program": "dft", "energy_above_hull_meV_per_atom": 26, "magnetic_order": "antiferromagnetic"}, "notes_on_the_results": {"notes": ["The zone's boundary is listed only where a wave doubles the cell. The softest mode there has 78% of its kinetic energy on Cr and 22% on Si, and moves the atoms mostly along c.", "The spectrum has no gap wider than 6 cm⁻¹.", "The forces are those of its calculated antiferromagnetic order at 0 K.", "The remaining notes are on the crystal's structure and ground state.", "The crystal lies 26 meV per atom above another structure of this formula, one built by analogy with a form of Mn₅Si₃, in space group P6_3/mcm.", "In its magnetic order, a distortion strains the crystal by up to 0.6% and shifts atoms by up to 0.04 Å, which is averaged out in the structure that is given."]}, "run_times": {"this_property": ["r²SCAN single point, 134 runs (spin-polarised): from 23 s (16 atoms, 192 k-points) to 11 min (64 atoms, 48 k-points) on 16 vCPUs, summing to 12 h.", "r²SCAN single point, 7 runs (64 atoms, 48 k-points, spin-polarised): 25 to 46 min each on 16 vCPUs (AMD EPYC), summing to 3.7 h.", "phonopy, phonon spectrum and thermal properties from given force constants (16 atoms): 2 s on 4 vCPUs (AMD EPYC).", "phonopy, phonon density of states from given force constants (16 atoms): 2 s on 4 vCPUs (AMD EPYC).", "phonopy, phonon dispersion from given force constants (16 atoms): 2 s on 4 vCPUs (AMD EPYC).", "Together these used 249 vCPU-hours."]}}